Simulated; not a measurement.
{"formula": "KLiThBr6", "space_group": "P-31c", "property": "effective masses", "method": {"name": "r²SCAN+rVV10 without spin–orbit coupling or phonons, as the bare bands' conductivity masses, averaged over each edge's carriers at 300 K", "program": "The DFT code and BoltzTraP2 26.3.1"}, "notes": ["A carrier's mass is the harmonic mean over directions.", "The distance to the next band is the least at one k-point, among the states within 0.1 eV of the edge.", "A density-of-states mass gives the effective density of states at 300 K, and can lie under the conductivity mass where a band isn't parabolic.", "Values are capped at 50 mₑ. A heavier mass is only rough, and the interpolation's noise can make it far too light.", "In reality an actinide's 5f bands are much changed by spin–orbit coupling and by correlation, which are left out, so the figures for any edge that is made of them are only a rough guide.", "Coordinates of k are in the reciprocal axes of the conventional cell.", "The remaining notes are on the crystal's structure and ground state.", "The gap of a halide in r²SCAN+rVV10 is typically 25 to 35% too narrow, by our tests.", "With spin–orbit coupling a gap in r²SCAN+rVV10 is usually too narrow, so it needn't be nearer the real one than the gap without."], "caution": "Some of these results are doubtful; see the notes after them.", "structure": {"cell": {"a": 7.184, "c": 13.882}, "sites": [["K", "2b", 0, 0, 0], ["Li", "2c", "1/3", "2/3", 0.25], ["Th", "2d", "2/3", "1/3", 0.25], ["Br", "12i", 0.0098, 0.3714, 0.1336]], "relaxed_in": "r²SCAN+rVV10", "starting_structure": "a calculated one from the Alexandria database"}, "values": {"electron_mass_mₑ": "over 50", "electron_masses_by_direction_mₑ": {"in the ab plane": "over 50", "along c": "over 50"}, "electron_density_of_states_mass_mₑ": 37, "effective_density_of_conduction_states_at_300_K_per_cm3": 5.7e+21, "conduction_bottom_at": "M", "distance_to_the_next_conduction_band_eV": 0.0, "hole_mass_mₑ": 10, "hole_masses_by_direction_mₑ": {"in the ab plane": 13, "along c": 6.9}, "hole_density_of_states_mass_mₑ": 20, "effective_density_of_valence_states_at_300_K_per_cm3": 2.2e+21, "valence_top_at": "near k = (0.18, 0.18, 0.49)", "distance_to_the_next_valence_band_eV": 0.0}, "ground_state": {"method": "r²SCAN+rVV10", "program": "dft", "energy_above_hull_meV_per_atom": 24, "magnetic_order": "none"}, "notes_on_the_results": {"notes": ["The conduction band comes within 0.02 eV of its bottom at a point near k = (0.18, 0.18, 0.49) too.", "Electrons, whose edge lies at M: 790 mₑ in the ab plane and 1100 along c, with a harmonic mean of 860. Their band comes within 0.02 eV of that edge at a point near k = (0.18, 0.18, 0.49), where the gap counts as direct. Their density-of-states mass, with all bands and valleys, is 37.4 mₑ. Two bands meet at the edge, to within 5 meV.", "HSE06 puts the conduction bottom near k = (0.67, −0.33, 0.01), so the electrons' masses may differ from these.", "With spin–orbit coupling the conduction bottom is at Γ, so the electrons' masses may differ from these.", "With spin–orbit coupling the valence top is at Γ, so the holes' masses may differ from these."], "on_the_method": {"known_error": "We have no test on bands as narrow as its electrons' and holes', whose masses depend strongly on the functional, and whose real carriers often hop as small polarons."}}, "run_times": {"this_property": ["r²SCAN+rVV10 single point with band energies, 5 runs (18 atoms, 32 k-points): from 8 s (bands at 17 k-points) to 59 s (bands at 320 k-points) on 16 vCPUs (Intel Xeon), summing to 2.6 min.", "r²SCAN+rVV10 single point with band energies (18 atoms, 32 k-points, bands at 2 k-points): 15 s on 4 vCPUs (Intel Xeon).", "BoltzTraP2, band interpolation and Boltzmann transport (18 atoms, 29 bands, 317 irreducible k-points): 10 s on 4 vCPUs (Intel Xeon).", "Together these used 44 vCPU-minutes."]}}